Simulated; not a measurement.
{"formula": "Y3Cu4Si4", "space_group": "Immm", "property": "electron–phonon coupling and superconductivity", "method": {"name": "Harmonic phonons and their coupling to the electrons by linear response in r²SCAN, without spin–orbit coupling, and then the isotropic Eliashberg equations, with an assumed μ* of 0.13, the conventional value (arXiv:cond-mat/9604124), which we take at the phonons' root mean square energy", "program": "dft", "known_error": "In our tests on 39 superconductors it gave 0.3 to 5.5 times the measured transition temperature, and typically 1.3 times, on 20 its λ was typically 1.5 times the value inferred from experiment, and a few metals that hardly superconduct, or don't, got transitions of up to 12 K."}, "notes": ["The mesh of phonons stands for a supercell 12 Å wide. The electrons' smearing of 0.4 eV, with which the phonons were calculated, can hide a weak charge-density wave. For the sums over the Fermi surface, the phonons and their coupling were interpolated onto a much denser mesh.", "A transition temperature of zero means that none was found down to 0.1 K."], "caution": "Some of these results are doubtful; see the notes after them.", "structure": {"cell": {"a": 4.129, "b": 6.526, "c": 13.664}, "sites": [["Y", "2a", 0, 0, 0], ["Y", "4j", 0.5, 0, 0.3696], ["Cu", "8l", 0, 0.3107, 0.3315], ["Si", "4h", 0, 0.1842, 0.5], ["Si", "4i", 0, 0, 0.2162]], "relaxed_in": "r²SCAN", "starting_structure": "a calculated one from the Materials Project"}, "values": {"electron_phonon_coupling_lambda": 0.17, "lambda_by_the_element_that_moves": {"Y": 0.04, "Cu": 0.07, "Si": 0.06}, "three_lowest_branches_share_of_lambda_percent": 16, "most_strongly_coupled_share_of_the_zone_that_gives_half_of_lambda_percent": 28, "superconducting_temperature_K": 0.0, "superconducting_temperature_at_other_mu_star_K": {"0.10": 0, "0.16": 0}, "superconducting_temperature_anisotropic_K": 0.0, "sommerfeld_coefficient_with_phonon_enhancement_mJ_per_K2_per_mol_of_formula_units": 5.9, "states_of_both_spins_at_fermi_level_per_eV_per_atom": 0.19, "plasma_energy_eV": 3.1, "root_mean_square_fermi_speed_1e6_m_per_s": 0.57, "coupling_weighted_logarithmic_mean_phonon_energy_meV": 20, "coupling_weighted_root_mean_square_phonon_energy_meV": 25, "lambda_times_mean_square_phonon_energy_meV2": 100, "phonon_energy_below_which_half_of_lambda_lies_meV": 20, "highest_phonon_energy_meV": 50}, "ground_state": {"method": "r²SCAN", "program": "dft", "energy_above_hull_meV_per_atom": 13, "magnetic_order": "none"}, "notes_on_the_results": {"notes": ["With an eighth of the points on the mesh for the Fermi surface, λ comes out 1% higher. The full mesh's density of states is within 3% of the converged one. The phonons' own mesh wasn't refined. The phonons were calculated directly at none of the wavevectors that would double the primitive cell, so an instability there could be missed."]}, "run_times": {"this_property": ["r²SCAN single point, 2 runs (11 atoms): 8 s (48 k-points) and 25 s (480 k-points) on 4 vCPUs (AMD EPYC).", "r²SCAN relaxation (11 atoms, 240 k-points, 3 steps): 9 s on 16 vCPUs (AMD EPYC).", "r²SCAN DFPT electron–phonon coupling with its ground state, Boltzmann resistivity and Eliashberg equations (11 atoms, 243 k-points, 9-point q-mesh, 4,608-point fine k- and q-mesh): 61 min on 60 vCPUs (Intel Xeon).", "Together these used 61 vCPU-hours."]}}